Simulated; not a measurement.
{"formula": "BaPtAl", "space_group": "P4/nmm", "property": "plasma frequency and Fermi velocity", "method": {"name": "r²SCAN+rVV10", "program": "The DFT code and BoltzTraP2 26.3.1", "known_error": "In our tests on 28 metals, its plasma frequencies missed the measured ones by 13% in the median and were mostly too high, most of all in the magnets Fe and FeSn, at 1.7 and 2.6 times the measured."}, "notes": ["BoltzTraP2 interpolated the bands from 135 irreducible k-points. The sums over the Fermi surface are at 300 K, without spin–orbit coupling. The plasma frequency is Drude's, unscreened. All electrons are taken to have one mean free path λ, which isn't calculated. Correlations that make electrons heavier are left out."], "caution": "The crystal's structure or ground state is in some doubt; see the notes after the results.", "values": {"plasma_frequency_eV": 4.35, "rms_fermi_velocity_1e5_m_per_s": 5.59, "resistivity_times_mean_free_path_1e-16_ohm_m2": 14.9, "lowest_plasma_frequency_eV": 2.01, "highest_plasma_frequency_eV": 5.14, "resistivity_times_mean_free_path_along_best_axis_1e-16_ohm_m2": 10.9, "resistivity_times_mean_free_path_along_worst_axis_1e-16_ohm_m2": 56.1}, "structure": {"origin_choice": 2, "cell": {"a": 4.27, "c": 8.631}, "sites": [["Ba", "2c", 0.25, 0.25, 0.3271], ["Pt", "2c", 0.25, 0.25, 0.8429], ["Al", "2a", 0.75, 0.25, 0]], "relaxed_in": "r²SCAN+rVV10", "starting_structure": "a calculated one from the Open Quantum Materials Database"}, "ground_state": {"method": "r²SCAN+rVV10", "program": "dft", "energy_above_hull_meV_per_atom": 24, "magnetic_order": "none"}, "notes_on_the_results": {"notes": ["The plasma frequency is 5.14 eV in the ab plane and 2.01 along c, with a root mean square of 4.35. On their own k-mesh, these sums have 0.61 states per eV and atom at the Fermi level.", "The resistivity times λ is 10.9 × 10⁻¹⁶ Ω m² in the ab plane and 56.1 along c, with a harmonic mean of 14.9.", "The remaining notes are on the crystal's structure and ground state.", "The crystal's strongest bonds, judged by their lengths, formed layers before its relaxation, and now form a three-dimensional network.", "The crystal lies 24 meV per atom above another structure of this formula, one built by analogy with a form of BaPtGa, in space group P2_13."]}, "run_times": {"this_property": ["r²SCAN+rVV10 single point with band energies (6 atoms, 294 k-points, bands at 60 k-points): 13 s on 4 vCPUs (AMD EPYC).", "r²SCAN+rVV10 single point with band energies, 2 runs (6 atoms, 294 k-points): 10 s (bands at 135 k-points) and 12 s (bands at 320 k-points) on 16 vCPUs (AMD EPYC).", "BoltzTraP2, band interpolation and Boltzmann transport, 2 runs (6 atoms, 5 bands): 3 s (60 irreducible k-points) and 4 s (135 irreducible k-points) on 4 vCPUs (AMD EPYC).", "Together these used 7.2 vCPU-minutes."]}}